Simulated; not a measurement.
{"formula": "Sc2AuGa2", "space_group": "P4/mbm", "property": "surface energy and work function", "of": {"face": "(1 1 0)", "termination": "half a plane of Au, with Sc at 0.76 Å beneath it as cut"}, "method": {"name": "r²SCAN on a slab", "program": "dft", "known_error": "In our r²SCAN tests, work functions were 0.2 eV too low on average and up to 0.7 (37 faces of 16 crystals), and five elements' mean surface energies within 21% of measurement; compounds' are untested."}, "notes": ["The surface stress is rough: in our test on one face of a metal, it went from 0.8 to 1.9 N/m with the mesh and the thickness.", "The cut leaves half of one plane on each side, and a face that ends in a whole plane can have very different values.", "The cut breaks 20.3 Sc–Au (3.24 Å), 10.2 Au–Ga (2.60 Å), 10.2 Sc–Ga (2.80 Å) and 10.2 Sc–Sc (3.50 Å) bonds per nm², for the two new faces together.", "The slab is bare and stoichiometric. A learned potential (PET-OMat) chose its cut and starting positions, from which r²SCAN relaxed it. A reconstruction may have been missed, and no other thickness was tried.", "The values leave out spin–orbit coupling."], "structure": {"cell": {"a": 6.65, "c": 4.182}, "sites": [["Sc", "4g", 0.169, 0.669, 0], ["Au", "2b", 0, 0, 0.5], ["Ga", "4h", 0.3672, 0.8672, 0.5]], "relaxed_in": "r²SCAN", "starting_structure": "a calculated one from the Open Quantum Materials Database", "slab": {"atoms": 30, "thickness_A": 14.1, "surface_cell": {"a": 4.18, "b": 9.4, "gamma": 90.0}}}, "values": {"surface_energy_J_per_m2": 1.69, "work_function_eV": 4.0, "tensile_surface_stress_averaged_over_directions_N_per_m": 1.3, "outer_atoms_move_out_from_slab_middle_A": {"Au": -0.27}}, "ground_state": {"method": "r²SCAN", "program": "dft", "energy_above_hull_meV_per_atom": 2, "magnetic_order": "none"}, "notes_on_the_results": {"notes": ["Another cut of this face gives 1.6 J/m², as the mean of its two sides.", "Another cut of this face gives 1.62 J/m², as the mean of its two sides."]}, "run_times": {"this_property": ["The learned potential PET-OMat, first guess at the structure, which DFT may not use (10 atoms): 8 s on 4 vCPUs (AMD EPYC).", "The learned potential PET-OMat, screening and relaxations of candidate slabs, 3 runs (at most 112 atoms): from 41 s (1 face) to 4.2 min (12 faces) on 16 vCPUs (AMD EPYC), summing to 6.3 min.", "r²SCAN relaxation in a fixed cell, 6 runs (cell with vacuum): from 49 s (40 atoms, 27 k-points, 5 steps) to 4.4 min (60 atoms, 25 k-points, 7 steps) on 16 vCPUs (Intel Xeon), summing to 13 min.", "r²SCAN single point, 12 runs: from 27 s (10 atoms, 1,170 k-points) to 4.8 min (60 atoms, 49 k-points, cell with vacuum) on 16 vCPUs (Intel Xeon), summing to 16 min.", "Together these used 9.3 vCPU-hours.", "These runs were for 6 cuts of its faces together."]}}